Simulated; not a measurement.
{"property": "migration barrier of a dopant or an impurity", "host": "GaN", "host_structure": "wurtzite", "guest": "Co", "defect": "interstitial Co", "charge": 1, "unpaired_electrons": 2, "choice_of_charge": "A rough first look in r²SCAN tried the charges +3, +2, +1 and 0. This one was taken as the lowest of those over part of the gap. It needn't be the stable one at a given Fermi level.", "definition": "The highest point of the lowest path that was found on which the guest can travel without end in at least one direction, counted from the defect's lowest form (a form is a relaxed local minimum), at a fixed charge and spin. As for diffusion in equilibrium, the path needn't pass through that form, though a guest that starts there has to get out of it first. The guest may take a host atom's site while that atom stays beside it (within 3.3 Å for the lowest form, unless the path has a lower one, and about 4.7 Å on the way, or 0.3 Å more in the larger cell). It leaves out the energy to form the defect, and any trapping at others.", "method": "Plane-wave PAW DFT in our DFT code, on the host's r²SCAN lattice, with the supercell fixed and all atoms free. Forms were relaxed from many starts and joined by climbing-image elastic bands, in r²SCAN at 420 eV, in 96 sites with one mean-value k-point. The search then went on from its low forms and hops in 300 sites with one mean-value k-point. In all it took 59 relaxations and 32 bands in r²SCAN. r²SCAN's barrier is from single points on the deciding structures, at 520 eV with 2×2×2 k-points. HSE06's adds to each of those the change from r²SCAN to HSE06 in the 96-site cell, where both relaxed the forms and the bands. HSE06 had no search of its own. The number of unpaired electrons was held, and a path on which it changes could be lower. A charged cell has a uniform background, and no correction, which would nearly cancel in a barrier. There is no zero-point, thermal, spin–orbit or added dispersion term.", "known_errors": "Against measured barriers of interstitials, r²SCAN missed 13 in covalent semiconductors, mostly silicon, by 0.11 eV on average (at worst 0.75 too low); 5 of H, Li and He in TiO₂, SnO₂ and In₂O₃ by 0.42 eV on average (at worst 1.15 too low); and 10 loosely measured ones, most in nitrides, by 0.43 eV on average (at worst 1.15 too low). HSE06 did about as well. None was of a halogen or in HfO₂, ZrO₂ or Al₂O₃, and a measured barrier can include trapping or be along a harder direction. The search can miss a lower form or path. A second one, with other random starts and twice the effort, moved 3 of 97 barriers by over 0.1 eV. VASP, on the same structures, came within 0.02 eV of 18 r²SCAN barriers of closed-shell defects in hosts with a gap, on average, and 0.11 at worst.", "migration_barrier_eV": {"r2SCAN": 1.07, "HSE06": 1.22}, "r2SCAN_barrier_is_for_travel": "within the (0 0 1) plane", "directions": {"about": "These are r²SCAN's as relaxed, and those by extent count from form A. Directions and planes are in the conventional cell, and stand for their equivalents, which together may span more dimensions than one path does. All but the lowest had a lighter search, and so are upper bounds.", "r2SCAN_barriers_by_extent_of_travel_eV": {"within the (0 0 1) plane": 1.07, "in all three dimensions": 1.56}}, "path": {"about": "Structures and energies here are r²SCAN's as relaxed, before the final single points, and energies count from form A. A letter stands for all of a form's copies by symmetry, and a hop may be taken either way. Up to five of the lowest forms are listed, with those on the path. Other atoms than those named may lie well off their sites.", "forms": {"A": {"r2SCAN_energy_eV": 0.0, "is": "Co between the sites. Nearest to the guest are 3 N at 2.12 Å, 3 Ga at 2.26 Å, 3 N at 2.43 to 2.44 Å and at least 3 Ga at 2.54 Å."}, "B": {"r2SCAN_energy_eV": 1.06, "is": "Co between the sites. Nearest to the guest are 2 N at 1.78 to 1.83 Å and 1 Ga at 2.13 Å."}, "C": {"r2SCAN_energy_eV": 1.12, "is": "Co between the sites. Nearest to the guest are 1 N at 1.74 Å, 1 N at 2.03 Å and 1 Ga at 2.14 Å."}}, "hops": [{"hop": 1, "between": ["A", "B"], "largest_moves": "Co by 1.3 Å", "r2SCAN_energies_along_it_eV": [0.0, 0.3, 0.89, 1.07, 1.06], "is_the_highest": true, "its_moments_or_occupations_change_on_the_way": true}, {"hop": 2, "between": ["B", "B"], "largest_moves": "Co by 0.6 Å", "r2SCAN_energies_along_it_eV": [1.05, 1.06, 1.06, 1.06, 1.06]}], "a_sequence_of_hops_that_repeats": [1, 2, 1], "at_the_highest_saddle": "Nearest to the guest are 2 N at 1.77 to 1.95 Å and 1 Ga at 2.14 Å."}, "r2SCAN_as_relaxed_by_sites_in_the_supercell_eV": {"96": 1.07, "300": 1.07, "96, for the larger cell's form and saddle": 1.06}, "structures": {"about": "The cells are the host's r²SCAN ones. The atoms are those within 4.5 Å of the guest, in Å from it, as r²SCAN relaxed them. The saddle needn't lie beside the lowest form.", "space_group": "P6_3mc (186)", "conventional_cell_ang": [[3.183, 0.0, 0.0], [-1.591, 2.757, 0.0], [0.0, 0.0, 5.183]], "supercell_ang": [[0.0, 0.0, 15.55], [15.915, 0.0, 0.0], [-7.957, 13.783, 0.0]], "lowest_form": ["Co 0.00 0.00 0.00", "N -1.62 -0.93 1.00", "N 1.62 -0.93 1.00", "N 0.00 1.87 1.00", "Ga -1.73 -1.00 -1.06", "Ga 1.73 -1.00 -1.06", "Ga 0.00 2.00 -1.06", "N -1.60 0.92 -1.59", "N 0.00 -1.84 -1.59", "N 1.60 0.92 -1.59", "Ga 0.00 -1.90 1.68", "Ga -1.65 0.95 1.68", "Ga 1.65 0.95 1.68", "Ga 0.00 -3.69 -0.95", "Ga -3.20 1.85 -0.95", "Ga 3.20 1.85 -0.95", "N 0.00 -3.70 1.00", "N -3.20 1.85 1.00", "N 3.20 1.85 1.00", "Ga 0.00 -1.84 -3.56", "Ga -1.60 0.92 -3.56", "Ga 1.60 0.92 -3.56", "N 0.00 -1.84 3.61", "N -1.59 0.92 3.61", "N 1.60 0.92 3.61", "Ga -3.21 -1.85 1.64", "Ga 3.21 -1.85 1.64", "Ga 0.00 3.71 1.64", "N -3.27 -1.88 -1.64", "N 3.27 -1.88 -1.64", "N 0.00 3.77 -1.64"], "highest_saddle": ["Co 0.00 0.00 0.00", "N 0.53 1.02 1.35", "N 0.48 -0.91 -1.65", "Ga 0.59 1.27 -1.62", "Ga 0.64 -1.03 1.88", "N -1.04 -1.78 0.99", "Ga -1.17 -1.87 -1.03", "Ga -1.10 1.96 1.71", "Ga 2.12 -1.76 -0.93", "N -1.15 2.03 -1.75", "Ga -2.63 1.00 -0.98", "N -2.64 1.00 0.99", "N 2.17 -1.81 1.03", "Ga -2.64 -0.85 1.64", "N -2.68 -0.85 -1.62", "Ga 2.16 1.94 1.68", "N 2.26 2.03 -1.73", "Ga 0.52 -0.87 -3.62", "N 0.55 -0.88 3.74", "N 3.71 0.99 0.99", "Ga 3.73 1.00 -0.96", "N -1.06 3.76 0.99", "Ga -1.07 3.81 -0.97", "N 3.69 -0.83 -1.59", "Ga -1.06 -3.63 1.64", "N -1.07 -3.66 -1.62", "Ga 3.74 -0.84 1.65", "N -1.08 1.93 3.65", "N 0.54 1.03 -4.13", "Ga -1.14 1.99 -3.69", "Ga 0.54 1.02 4.24", "N 2.13 3.75 0.98", "N 2.12 -3.59 -1.59", "Ga 2.15 3.81 -0.96"]}, "warnings_in_any_run_including_those_set_aside": {"cutoff_below_recommended": "The cutoff of 420 eV is below the recommended 500 eV.", "changed_orbitals": "An atom's p, d or f electrons moved to other orbitals or atoms between two SCF runs.", "lost_moment": "An atom or the cell lost its initial magnetic moment.", "changed_spin": "The magnetic moment of an atom or the cell changed by 0.6 Bohr magnetons between two SCF runs.", "neb_electronic_states": "The barrier may be based on energies from two different electronic states.", "barrier_in_doubt": "The path is highest at an end point, so it has no barrier, to the accuracy of force_tolerance.", "neb_end_point": "The last end point is at least 1.150 eV higher than another geometry on the same side of the energy maximum, so the barrier from this end point is underestimated."}, "run_times": ["a first look at one charge, with several r²SCAN relaxations side by side, in our DFT code (97 atoms): 791 s on 16 vCPUs (AMD EPYC).", "a stretch of the search, which is many r²SCAN relaxations and elastic bands, in our DFT code, 2 runs (97 atoms): 4,631 to 6,326 s each on 16 vCPUs (AMD EPYC).", "r²SCAN single point, in our DFT code, 4 runs (97 atoms): 15 to 32 s each on 16 vCPUs (AMD EPYC).", "a stretch of the search, which is many r²SCAN relaxations and elastic bands, in our DFT code, 2 runs (301 atoms): 1,880 to 7,785 s each on 32 vCPUs (AMD EPYC).", "r²SCAN single point, at the higher cutoff and on the finer mesh, in our DFT code, 4 runs (301 atoms): 724 to 930 s each on 16 vCPUs (AMD EPYC).", "r²SCAN single point, at the higher cutoff and on the finer mesh, in our DFT code, 3 runs (301 atoms): 626 to 966 s each on 32 vCPUs (AMD EPYC).", "relaxations in r²SCAN and then in HSE06, in our DFT code (97 atoms): 511 s on 16 vCPUs (Intel Xeon).", "elastic bands in r²SCAN and then in HSE06, with their ends' relaxations, in our DFT code, 3 runs (97 atoms): 1,397 to 2,423 s each on 16 vCPUs (AMD EPYC).", "HSE06 single point, in our DFT code (97 atoms): 202 s on 16 vCPUs (AMD EPYC)."]}